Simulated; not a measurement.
{"formula": "YFe4Ga8", "space_group": "I4/mmm", "property": "orbital make-up of the electronic states", "method": {"name": "r²SCAN, with Löwdin's projections of the states", "program": "our DFT code", "known_error": "In our tests on 61 crystals, our DFT code and VASP agreed within 0.05 eV on a centre and 1 point on a share nine times in ten, but another choice of orbitals often changes a share by 10 to 60% of itself, and typically moves a centre by 0.1 eV, or by 0.3 for an early metal's d and 0.7 for a metal's p."}, "notes": ["Our DFT code projects the states on free atoms' orbitals, made orthogonal by Löwdin's method, and our own script averages over energy, so counts and shares are approximate.", "A shell's centre is the mean energy of the middle 80% of its filled states, over all its element's atoms, and its marks are the means around their 10% and 90% points. Its count includes its share of the bonds, so a formally empty shell has one too.", "Energies are from the Fermi level, and states are counted down to −12 eV, or −17 for Y 4d, Ga 4s and Ga 4p. A shell may have gaps between its marks, so its centre is a mean and needn't be a level. Weight in a distant band can pull a mark far out, and the centre too.", "Densities of states are of both spins, and are converged to about 5%, except beside narrow peaks and in dips. Those at the Fermi level are averaged over about 0.1 eV, so beside a steep edge they take in its tail.", "The rest of the states lies in shells that aren't named, such as most elements' outer s, or in no orbital, as between the atoms. Most metals' empty p shells aren't projected on, so their neighbours' counts and shares take in part of that weight.", "The d shell of Y is wide enough to take in part of the neighbours' states, so its weight in the filled states and at the Fermi level can be too high.", "The remaining notes are on the crystal's structure and ground state.", "r²SCAN puts the magnetic metals Cr, Fe and Co too low in energy beside many of their compounds, so one that has been made can seem unstable, most of all where that element is among its competing phases.", "r²SCAN can give a metal moments that are too large, or that the real one lacks, and can choose the wrong order."], "caution": "The crystal's structure or ground state is in some doubt; see the notes after the results.", "values": {"filled_shells": {"Y 4d": {"electrons_per_atom": 2.3, "centre_eV": -2.76, "lower_mark_eV": -7.3, "upper_mark_eV": -0.4}, "Fe 3d": {"electrons_per_atom": 6.8, "centre_eV": -2.38, "lower_mark_eV": -4.3, "upper_mark_eV": -0.6}, "Ga 4s": {"electrons_per_atom": 1.1, "centre_eV": -6.91, "lower_mark_eV": -10.6, "upper_mark_eV": -2.4}, "Ga 4p": {"electrons_per_atom": 2.2, "centre_eV": -4.09, "lower_mark_eV": -9.0, "upper_mark_eV": -0.9}}, "states_at_the_fermi_level_per_eV_per_atom": 0.4, "mean_states_per_eV_per_atom_in_ranges_from_the_fermi_level": {"−1.5 to 0 eV": 0.6, "−0.3 to 0 eV": 0.53, "0 to 0.3 eV": 0.37, "0 to 1.5 eV": 0.43}, "shares_at_the_fermi_level_percent": {"Fe 3d": 53, "Ga 4p": 29, "Y 4d": 8, "Ga 4s": 5, "the rest": 5}, "states_at_the_fermi_level_per_eV_per_atom_of_its_element": {"Y 4d": 0.41, "Fe 3d": 0.7, "Ga 4s": 0.036, "Ga 4p": 0.19}}, "structure": {"cell": {"a": 8.715, "c": 5.065}, "sites": [["Y", "2a", 0, 0, 0], ["Fe", "8f", 0.25, 0.25, 0.25], ["Ga", "8i", 0.3411, 0, 0], ["Ga", "8j", 0.2733, 0.5, 0]], "relaxed_in": "r²SCAN", "starting_structure": "a calculated one from the Alexandria database"}, "ground_state": {"method": "r²SCAN", "program": "our DFT code", "energy_above_hull_meV_per_atom": 21, "magnetic_order": "antiferromagnetic", "kind_of_order_is_decided_in_this_method": false}, "notes_on_the_results": {"notes": ["Within 1.5 eV of the Fermi level the density of states, per eV and atom and averaged over about 0.1 eV, is highest (0.74) at −0.75 eV. Within 1.5 eV of the Fermi level it is lowest (0.33) at +0.60 eV.", "The remaining notes are on the crystal's structure and ground state.", "The magnetic order is undecided, since the lowest states are too close to rank with confidence.", "In its magnetic order, a distortion strains the crystal by up to 0.6% and shifts atoms by up to 0.04 Å, which is averaged out in the structure that is given."]}, "run_times": {"this_property": ["Our DFT code, r²SCAN single point with density of states (26 atoms, 112 k-points, 832-point k-mesh for the density of states, spin-polarised): 2.4 min on 16 vCPUs (AMD EPYC)."]}}